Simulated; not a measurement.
{"formula": "K2NiCl4", "space_group": "I4/mmm", "property": "band gap", "method": {"name": "HSE06, without phonons or spin–orbit coupling", "program": "dft", "known_error": "In our tests on 44 magnetic insulators of 3d metals, HSE06 missed the measured gap, mostly an edge of absorption, by 0.7 eV on average, and was usually too wide."}, "notes": ["Whether the gap is direct is judged in the zone of the magnetic cell, which is twice as large as the crystal's primitive cell and folds its bands.", "Excitations within a partly filled d shell can absorb light far below this gap.", "The remaining notes are on the crystal's structure and ground state.", "r²SCAN+U+rVV10 can choose the wrong magnetic order, or give one to a crystal that really has none."], "structure": {"cell": {"a": 4.786, "c": 15.283}, "sites": [["K", "4e", 0, 0, 0.3591], ["Ni", "2a", 0, 0, 0], ["Cl", "4c", 0, 0.5, 0], ["Cl", "4e", 0, 0, 0.1577]], "relaxed_in": "r²SCAN+U+rVV10 (U = 2.4 eV on Ni)", "starting_structure": "a calculated one from the Alexandria database"}, "values": {"band_gap_eV": 4.05, "gap_type": "indirect", "least_direct_gap_eV": 4.23, "sizes_of_the_largest_moments_within_atomic_spheres_μB": {"Ni": 1.66}}, "ground_state": {"method": "r²SCAN+U+rVV10", "program": "dft", "energy_above_hull_meV_per_atom": 10, "band_gap_eV": 3.09, "magnetic_order": "antiferromagnetic"}, "run_times": {"this_property": ["HSE06 single point with band energies (14 atoms, 3×3×3 k-mesh, bands at 5 k-points, spin-polarised): 26 s on 16 vCPUs (Intel Xeon)."]}}